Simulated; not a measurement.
{"formula": "La4CuZnRh2O12", "space_group": "P-1", "property": "magnetic ground state among collinear orders", "method": {"name": "r²SCAN", "program": "dft", "known_error": "On oxides and halides that come out as metals without a U in our tests, it told rightly whether a magnet has a net moment or is an antiferromagnet in 25 of 44, and gave moments to 32 of 38 that have no magnetic order. Its competing phases and elements may have used any of our builds. Put on one zero, their energies agreed within 0.13 meV per atom in nine of ten, but about one magnetic run in fifty ended in another state."}, "notes": ["The moments are spins alone, and a site's is that within a sphere whose radius is about 0.4 of its atom's shortest bond. That holds only a third to three quarters of a 4d or 5d ion's spin.", "A label such as Rh1 counts that element's sites, in the structure's order.", "r²SCAN binds monovalent Cu in oxides too weakly against divalent Cu and the metal, by about 0.1 eV for each Cu atom in our test against measurement. So it makes Cu₂O unstable against CuO and Cu, though the real one is stable.", "Without a U, r²SCAN can turn an insulating oxide or halide with moments into a metal.", "r²SCAN can give a metal moments that are too large, or that the real one lacks, and can choose the wrong order."], "caution": "Some of these results are doubtful; see the notes after them.", "values": {"magnetic_order": "ferromagnetic", "kind_of_order_is_decided_in_this_method": true, "net_moment_μB_per_formula_unit": 3.0, "magnetisation_T": 0.14, "site_moments_μB": {"Cu": 0.77, "Rh1": 0.53, "Rh2": 0.36, "O1": 0.1, "O2": 0.08, "O3": 0.13, "O4": 0.07, "O5": 0.14}, "spin_polarisation_at_fermi_level_percent": -100, "whole_band_gap_of_the_insulating_spin_eV": 2.07, "list_of_orders": [{"order": "parallel spins", "energy_meV_per_magnetic_atom": 0}, {"order": "spins opposed in half of the Cu–Rh1 pairs at 3.95 Å and none of the Cu–Cu pairs at 5.55 Å", "energy_meV_per_magnetic_atom": 11.4}, {"order": "spins opposed in all of the Cu–Rh1 pairs at 3.95 Å and none of the Cu–Cu pairs at 5.55 Å", "energy_meV_per_magnetic_atom": 13.3}]}, "structure": {"cell": {"a": 5.55, "b": 5.63, "c": 7.907, "alpha": 90.18, "beta": 90, "gamma": 90.03}, "sites": [["La", "2i", 0.0074, 0.5476, 0.7522], ["La", "2i", 0.4896, 0.0488, 0.7509], ["Cu", "1a", 0, 0, 0], ["Zn", "1h", 0.5, 0.5, 0.5], ["Rh", "1b", 0, 0, 0.5], ["Rh", "1e", 0.5, 0.5, 0], ["O", "2i", 0.0858, 0.0193, 0.2491], ["O", "2i", 0.1985, 0.2871, 0.5448], ["O", "2i", 0.2058, 0.2948, 0.9554], ["O", "2i", 0.2879, 0.7991, 0.5439], ["O", "2i", 0.2967, 0.7908, 0.9545], ["O", "2i", 0.418, 0.5187, 0.2489]], "relaxed_in": "r²SCAN", "starting_structure": "a calculated one from the Materials Project"}, "ground_state": {"method": "r²SCAN", "program": "dft", "energy_above_hull_meV_per_atom": 3}, "notes_on_the_results": {"notes": ["By their coarse meshes of k-points, the list's energies can be several meV off.", "The polarisation is averaged over about 0.1 eV, and is negative since it favours the minority spin.", "The pairs that O bridges at over 140° are Cu–O–Rh at 3.95 Å (152°).", "This is the lowest state found from 21 collinear starts. The list's distances and energies, per Cu or Rh atom, are from rougher runs with fewer k-points, on the structure relaxed from parallel spins. With the two compared states relaxed and with the full k-points, the best other state lies 10.9 meV per Cu or Rh atom higher. The list leaves out further states, from +15.7 up.", "It is a half-metal, with its gap in the majority spin.", "The ground state leaves out spin–orbit coupling, which is strong on Rh, and can change or remove the moments, and with them the order and any gap."]}}